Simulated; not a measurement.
{"material": "amorphous SiO₂/largely crystalline HfO₂ with an oxide layer of 75% Rb and 25% Y", "family": "dipole layers between amorphous silica and largely crystalline hafnia", "design": {"dopant": "Rb", "codopant": "Y", "share": 25}, "added_cations_1e14_per_cm2": {"Rb": 5.44, "Y": 1.81}, "method": "Learned potentials made this structure. NEP89 quenched the two films, and PET-MAD relaxed them, and then, with every mass set to 25 u, melted the middle of the stack at 5000 K, held it at 3200 K for 4.5 ps, cooled it to 1400 K in 9 ps and then to 100 K, and relaxed it. r²SCAN at 500 eV (PAW, Γ point, dipole correction) then relaxed it for up to 12 steps, towards 0.12 eV/Å. Atoms tagged 0 stayed where the potentials put them, and those tagged 2 moved as one body. The undoped stacks' and crystalline oxides' values were calculated beforehand in the DFT code, with the same PAW files. A threshold shift is the vacuum step of a blank, which is the same stack with a layer of HfO₂, less this stack's.", "check_against_measurements": "This method missed its check: for six elements, differences between mean shifts were 0.32 V off, where 0.25 was allowed and predicting no change gives 0.44. That supports a large change's direction, and not its size. The other quantities are unchecked. No measured shift was compared for Rb. Measured with Y alone, in other stacks: −0.14 V for 0.1 nm of its oxide, and −0.22 V for 0.7 nm (Zheng et al., IEEE Transactions on Electron Devices, 2022).", "limits": "There is no silicon channel, gate metal or fixed charge, and the layer was put at the interface by hand. The potentials have no explicit long-range electrostatics. PET-MAD's energies favour large dipoles more than r²SCAN's do, so it probably exaggerates differences between layers. The slab's free faces can set its gap. The melt's height is fixed by an assumed volume for each oxide, which the added thickness mostly repeats.", "note": "This is one small glass. Its step scatters from glass to glass by 0.6 to 1.2 V, depending on the layer, so only the mean of many is a prediction. A state's shares are as the DFT code divides it among the atoms, and another division would give other shares.", "zero_of_the_shifts": "The blank only adds HfO₂ to HfO₂, which should shift nothing, yet its vacuum step lies 0.26 ± 0.05 V from that of the stack with no layer, for an unknown cause. So the zero of these shifts is unsure by about that much, and those from the blank were mostly more negative than the measured ones.", "threshold_shift_of_all_cells_V": {"mean": -1.668, "standard_error": 0.107, "cells": 122, "mean_from_the_stack_with_no_layer": -1.406}, "r2SCAN": {"vacuum_step_hafnia_less_silica_eV": 0.015, "slab_gap_eV": 4.054, "highest_filled_state_shares": {"O": 0.95, "Si": 0.0, "Hf": 0.05, "Rb": 0.0, "Y": 0.0}, "lowest_empty_state_shares": {"O": 0.64, "Si": 0.2, "Hf": 0.02, "Rb": 0.12, "Y": 0.02}, "threshold_shift_V": -1.367, "largest_force_left_eV_per_angstrom": 0.202, "dopants": {"Rb": {"effective_coordination_number": 5.67, "oxygen_bond_angstrom": 2.922, "share_of_its_oxygens_on_Si": 0.5, "share_of_its_oxygens_on_Hf": 0.62}, "Y": {"effective_coordination_number": 6.2, "oxygen_bond_angstrom": 2.28, "share_of_its_oxygens_on_Si": 0.23, "share_of_its_oxygens_on_Hf": 0.85}}, "Si_O_Si_bridges": 45, "oxygens_on_one_Si": 6, "O_O_bonds": 0}, "structure_from_the_learned_potentials": {"cell_angstrom": [10.5, 10.5, 29.0], "elements": "O O O O Si O O Si O Si O Si O O O O O Si Si O O Si Si Si O Si O O O Si O O O Si Si O O O Si O Si O O Si O Si O O Si O O O O O Si O O O O O O Si O Si Si O O O Si O O Si O O Hf O O O O O Hf O Hf Hf O O O Hf Hf O Hf Hf O O Hf Hf O O O O O O O O O Hf O O Hf Hf O O O O O O O Hf O O O Hf Hf Hf O Hf Hf O O O Hf O O O Hf O O O Hf O Hf O Hf O O Rb O Rb O O Rb Y O Rb Rb O Rb Y", "tags": "11101010110011101010101001111111010100000111000000000001100111001111000111221212221211212222211111112212122121221211212111211122221221122111212211111111111111", "positions_angstrom": [[2.949, 5.627, 11.489], [7.755, 8.086, 9.894], [9.754, 1.814, 12.098], [5.884, 2.443, 5.562], [0.794, 1.445, 11.715], [0.564, 1.267, 5.477], [7.373, 2.408, 12.701], [8.22, 1.629, 8.362], [0.292, 5.194, 11.26], [4.059, 5.231, 10.318], [4.979, 0.571, 7.328], [3.121, 4.092, 7.745], [6.868, 8.201, 12.517], [0.54, 9.132, 9.831], [1.162, 7.655, 11.989], [8.508, 2.124, 5.323], [9.307, 8.977, 11.833], [9.2, 8.319, 5.94], [1.607, 8.221, 9.036], [8.0, 7.351, 5.334], [4.344, 2.006, 12.076], [5.835, 0.018, 8.581], [8.048, 7.966, 11.53], [1.862, 1.843, 8.84], [3.276, 1.653, 5.694], [4.453, 7.832, 9.087], [8.248, 1.815, 9.982], [3.179, 5.008, 9.025], [8.618, 6.46, 11.818], [1.479, 6.275, 11.125], [8.507, 4.043, 11.066], [1.384, 6.716, 9.574], [7.012, 6.582, 7.61], [9.246, 5.409, 10.762], [3.934, 6.487, 6.232], [3.108, 8.606, 9.56], [9.583, 1.3, 7.559], [5.411, 6.386, 5.538], [4.66, 1.943, 6.512], [0.157, 7.94, 5.29], [6.974, 6.236, 6.009], [1.014, 10.332, 12.102], [3.218, 2.048, 9.664], [8.448, 2.488, 11.467], [1.915, 0.639, 7.748], [9.534, 1.0, 5.956], [1.792, 3.168, 7.877], [2.84, 7.321, 5.373], [8.152, 7.243, 8.571], [7.395, 0.229, 8.174], [2.162, 9.77, 5.487], [4.149, 7.168, 7.674], [7.429, 4.682, 5.691], [3.195, 5.057, 6.457], [1.643, 8.293, 5.87], [6.694, 4.17, 14.71], [4.91, 6.629, 10.117], [9.048, 9.944, 5.688], [7.467, 2.858, 7.604], [8.985, 5.963, 9.26], [5.537, 1.097, 9.836], [6.872, 2.556, 14.337], [4.41, 3.12, 7.601], [1.981, 0.748, 6.102], [4.539, 2.249, 10.546], [0.805, 1.632, 10.056], [5.546, 9.001, 8.97], [1.749, 2.214, 12.678], [7.337, 3.072, 5.996], [9.196, 7.953, 7.542], [1.437, 8.235, 7.467], [0.368, 9.023, 11.445], [7.46, 0.641, 19.399], [0.761, 8.398, 20.014], [2.344, 0.445, 23.282], [0.592, 6.844, 23.706], [3.137, 1.12, 15.885], [2.347, 9.692, 21.698], [1.162, 6.4, 16.467], [5.845, 9.699, 21.694], [9.343, 0.447, 23.28], [5.844, 7.172, 21.895], [0.789, 7.154, 18.297], [5.844, 0.449, 23.278], [7.879, 5.55, 19.401], [8.898, 0.125, 17.277], [5.844, 1.922, 21.888], [7.73, 1.638, 17.487], [7.595, 8.286, 22.178], [7.595, 4.404, 23.651], [5.844, 5.699, 23.283], [0.596, 3.032, 22.18], [4.095, 4.403, 23.654], [0.803, 0.417, 19.025], [7.502, 7.184, 18.35], [2.591, 4.934, 16.359], [5.549, 5.969, 18.541], [2.411, 8.577, 17.882], [2.444, 3.389, 17.774], [0.353, 5.429, 19.167], [0.594, 4.402, 23.651], [9.345, 7.167, 21.885], [9.07, 3.133, 17.843], [7.597, 6.846, 23.705], [7.947, 1.986, 15.409], [7.595, 3.036, 22.177], [2.344, 7.165, 21.892], [7.429, 8.52, 19.948], [4.093, 8.284, 22.182], [9.349, 4.08, 19.522], [7.595, 9.654, 23.653], [0.593, 9.651, 23.648], [7.569, 3.156, 20.131], [2.344, 1.915, 21.89], [3.914, 0.59, 19.044], [4.154, 8.491, 19.971], [4.092, 6.845, 23.71], [6.026, 4.328, 19.625], [9.345, 1.918, 21.89], [0.605, 3.113, 20.109], [4.134, 3.535, 19.995], [2.199, 4.25, 19.571], [4.094, 3.035, 22.18], [4.131, 7.44, 18.199], [2.758, 6.025, 18.733], [2.297, 9.888, 19.545], [2.344, 5.695, 23.283], [5.844, 4.45, 21.696], [4.094, 1.595, 23.706], [4.096, 9.653, 23.655], [4.181, 1.918, 17.278], [7.593, 1.596, 23.703], [9.342, 9.695, 21.695], [4.217, 6.302, 16.268], [5.835, 10.041, 19.326], [9.345, 4.444, 21.694], [0.594, 1.593, 23.709], [7.279, 6.388, 16.479], [5.867, 4.962, 16.416], [5.853, 8.556, 17.869], [9.344, 5.698, 23.277], [9.401, 7.842, 18.029], [0.595, 8.281, 22.177], [2.346, 4.444, 21.699], [5.512, 1.743, 14.47], [2.115, 8.932, 15.073], [1.958, 4.138, 14.77], [5.904, 0.006, 12.366], [4.275, 3.664, 15.982], [4.963, 3.911, 10.528], [0.465, 1.713, 16.38], [3.399, 2.488, 14.063], [6.094, 3.424, 17.776], [7.253, 9.324, 15.385], [9.566, 5.032, 14.954], [5.833, 0.758, 17.397], [5.593, 5.987, 13.007], [9.369, 9.886, 19.318]]}, "structure_after_r2SCAN": {"cell_angstrom": [10.5, 10.5, 29.0], "elements": "O O O O Si O O Si O Si O Si O O O O O Si Si O O Si Si Si O Si O O O Si O O O Si Si O O O Si O Si O O Si O Si O O Si O O O O O Si O O O O O O Si O Si Si O O O Si O O Si O O Hf O O O O O Hf O Hf Hf O O O Hf Hf O Hf Hf O O Hf Hf O O O O O O O O O Hf O O Hf Hf O O O O O O O Hf O O O Hf Hf Hf O Hf Hf O O O Hf O O O Hf O O O Hf O Hf O Hf O O Rb O Rb O O Rb Y O Rb Rb O Rb Y", "tags": "11101010110011101010101001111111010100000111000000000001100111001111000111221212221211212222211111112212122121221211212111211122221221122111212211111111111111", "positions_angstrom": [[2.802, 5.667, 11.481], [7.737, 8.209, 9.781], [9.837, 2.076, 12.079], [5.884, 2.443, 5.562], [0.801, 1.538, 11.645], [0.564, 1.267, 5.477], [7.324, 2.15, 12.509], [8.22, 1.629, 8.362], [0.081, 5.357, 11.425], [3.944, 5.219, 10.371], [4.979, 0.571, 7.328], [3.121, 4.092, 7.745], [6.612, 8.597, 12.246], [0.474, 9.159, 9.791], [1.098, 7.765, 11.962], [8.508, 2.124, 5.323], [9.22, 9.042, 11.807], [9.2, 8.319, 5.94], [1.53, 8.194, 9.042], [8.0, 7.351, 5.334], [4.538, 1.68, 12.048], [5.835, 0.018, 8.581], [7.867, 8.185, 11.423], [1.862, 1.843, 8.84], [3.276, 1.653, 5.694], [4.409, 7.813, 9.106], [8.354, 1.891, 9.935], [3.144, 5.009, 9.027], [8.293, 6.622, 11.787], [1.337, 6.334, 11.158], [8.333, 4.117, 11.177], [1.229, 6.698, 9.582], [7.012, 6.582, 7.61], [9.038, 5.509, 10.873], [3.934, 6.487, 6.232], [3.034, 8.531, 9.606], [9.583, 1.3, 7.559], [5.411, 6.386, 5.538], [4.66, 1.943, 6.512], [0.157, 7.94, 5.29], [6.974, 6.236, 6.009], [0.915, 10.415, 12.059], [3.219, 1.971, 9.689], [8.44, 2.519, 11.426], [1.915, 0.639, 7.748], [9.534, 1.0, 5.956], [1.792, 3.168, 7.877], [2.84, 7.321, 5.373], [8.152, 7.243, 8.571], [7.395, 0.229, 8.174], [2.162, 9.77, 5.487], [4.149, 7.168, 7.674], [7.429, 4.682, 5.691], [3.195, 5.057, 6.457], [1.643, 8.293, 5.87], [6.993, 4.099, 14.321], [4.839, 6.604, 10.148], [9.048, 9.944, 5.688], [7.467, 2.858, 7.604], [8.907, 5.979, 9.326], [5.602, 1.146, 9.761], [7.073, 2.462, 14.127], [4.41, 3.12, 7.601], [1.981, 0.748, 6.102], [4.569, 2.153, 10.56], [0.755, 1.652, 9.992], [5.458, 9.018, 8.98], [1.92, 2.239, 12.452], [7.337, 3.072, 5.996], [9.196, 7.953, 7.542], [1.437, 8.235, 7.467], [0.272, 9.101, 11.402], [7.947, 0.581, 18.978], [1.206, 8.411, 19.54], [2.802, 0.415, 22.782], [1.049, 6.813, 23.206], [3.394, 1.084, 15.473], [2.805, 9.662, 21.198], [1.481, 6.463, 16.033], [6.303, 9.669, 21.194], [9.801, 0.416, 22.78], [6.302, 7.142, 21.395], [1.242, 7.132, 17.905], [6.302, 0.419, 22.778], [8.303, 5.531, 18.889], [9.422, 0.146, 16.817], [6.302, 1.892, 21.388], [8.205, 1.617, 17.145], [8.053, 8.256, 21.678], [8.053, 4.373, 23.151], [6.302, 5.668, 22.783], [1.054, 3.001, 21.68], [4.553, 4.372, 23.154], [1.27, 0.387, 18.512], [7.963, 7.168, 17.835], [2.948, 5.046, 15.942], [5.953, 5.912, 18.034], [2.848, 8.571, 17.412], [2.744, 3.474, 17.266], [0.798, 5.44, 18.789], [1.052, 4.371, 23.151], [9.803, 7.137, 21.385], [9.49, 3.203, 17.342], [8.055, 6.816, 23.205], [8.256, 1.904, 15.058], [8.053, 3.005, 21.677], [2.802, 7.134, 21.392], [7.878, 8.467, 19.449], [4.551, 8.254, 21.682], [9.797, 4.09, 19.054], [8.052, 9.623, 23.153], [1.051, 9.621, 23.148], [8.02, 3.119, 19.614], [2.802, 1.884, 21.39], [4.401, 0.55, 18.506], [4.619, 8.469, 19.471], [4.55, 6.814, 23.21], [6.462, 4.286, 19.136], [9.803, 1.887, 21.39], [1.042, 3.086, 19.605], [4.575, 3.513, 19.491], [2.638, 4.23, 19.079], [4.552, 3.005, 21.68], [4.565, 7.453, 17.673], [3.181, 6.02, 18.199], [2.781, 9.896, 19.046], [2.802, 5.665, 22.783], [6.302, 4.42, 21.196], [4.552, 1.564, 23.206], [4.554, 9.622, 23.155], [4.752, 1.816, 16.652], [8.051, 1.566, 23.203], [9.8, 9.665, 21.195], [4.629, 6.365, 15.775], [6.301, 9.981, 18.864], [9.803, 4.414, 21.194], [1.052, 1.562, 23.209], [7.685, 6.352, 15.972], [6.227, 4.972, 16.02], [6.313, 8.506, 17.375], [9.802, 5.667, 22.777], [9.856, 7.847, 17.544], [1.053, 8.25, 21.677], [2.804, 4.413, 21.199], [5.706, 1.729, 14.568], [1.046, 9.211, 15.231], [2.262, 4.256, 14.362], [4.184, -0.811, 12.69], [4.594, 3.745, 15.588], [4.792, 3.873, 10.677], [0.899, 1.905, 16.058], [3.59, 2.552, 13.826], [6.519, 3.35, 17.286], [7.445, 9.559, 14.846], [9.879, 4.86, 14.607], [6.366, 0.637, 16.968], [5.738, 6.112, 12.919], [9.846, 9.841, 18.868]]}, "run_times": ["melt and quench of 2 cells with the learned potential PET-MAD, 64 runs (158 atoms): 3,027 to 5,849 s each on 4 vCPUs (AMD EPYC).", "r²SCAN relaxation, 123 runs (158 atoms): 144 to 1,060 s each on 16 vCPUs (AMD EPYC, Intel Xeon).", "HSE06 single point, 4 runs (158 atoms): 428 to 952 s each on 16 vCPUs (AMD EPYC, Intel Xeon)."]}